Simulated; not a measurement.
{"formula": "KAmNb4O12", "space_group": "Amm2", "property": "band gap", "method": {"name": "HSE06, without phonons or spin–orbit coupling", "program": "our DFT code", "known_error": "We have no test on such magnets, and in our tests on four magnetic dioxides of actinides HSE06 missed the measured gap by 0.3 eV on average."}, "notes": ["Whether the gap is direct is left open, since the calculated cell is nearly 4 copies of a smaller one, whose bands it folds together.", "With americium this gap may depend on the code: in our one test, of its diiodide, VASP's was 0.4 eV narrower than our DFT code's.", "Spin–orbit coupling, which is left out, splits a partly filled f shell, and may change this gap markedly.", "The remaining notes are on the crystal's structure and ground state.", "Nearly all the compounds of Am from which the hull is built are copies of like elements' compounds, so a missing competing phase is likelier than usual.", "A partly filled 5f shell has several states in r²SCAN, and a calculation can end in one that is up to 0.1 eV per atom above the lowest, with another gap and another ranking of the magnetic orders. In our tests against measurement, r²SCAN bound trivalent americium too weakly, by about 0.8 eV for each Am atom, and tetravalent by 0.4. So it can make americium divalent where it really isn't.", "The ground state's moments on americium are the spins alone, without the orbital moments that spin–orbit coupling brings. In trivalent americium, the usual kind, the orbital moment cancels the spin, so americium may really have no moment.", "r²SCAN puts the filled 5f levels of americium too high and the empty ones too low, so the real gap may be much wider than r²SCAN's, as it was by 1.5 to 2 eV in our tests of three dioxides.", "r²SCAN can choose the wrong magnetic order, or give one to a crystal that really has none."], "caution": "The crystal's structure or ground state is in some doubt; see the notes after the results.", "structure": {"cell": {"a": 7.812, "b": 7.803, "c": 7.999}, "sites": [["K", "2a", 0, 0, -0.0023], ["Am", "2b", 0.5, 0, 0.4796], ["Nb", "8f", 0.2487, 0.2493, 0.7475], ["O", "4c", 0.2288, 0, 0.2404], ["O", "4c", 0.2994, 0, 0.7142], ["O", "4d", 0, 0.2191, 0.7344], ["O", "4e", 0.5, 0.2089, 0.2407], ["O", "8f", 0.2652, 0.2525, 0.983]], "relaxed_in": "r²SCAN", "starting_structure": "a guess, made by putting other elements into another crystal's structure, with its cell estimated from like compounds, by learned potentials and a fit to DFT's volumes"}, "values": {"band_gap_eV": 2.62, "gap_type": null, "least_direct_gap_eV": null, "band_gap_with_spin_orbit_eV": null}, "ground_state": {"method": "r²SCAN", "program": "our DFT code", "energy_above_hull_meV_per_atom": 77, "band_gap_eV": 0.5, "band_gap_with_spin_orbit_eV": 0.38, "magnetic_order": "ferromagnetic", "kind_of_order_is_decided_in_this_method": false}, "notes_on_the_results": {"notes": ["HSE06 with spin–orbit coupling isn't set up here for magnets. The change that the coupling makes in r²SCAN would leave a gap of 2.50 eV, but what it does to this partly filled shell there needn't hold in HSE06.", "The remaining notes are on the crystal's structure and ground state.", "The magnetic order is undecided, since the lowest states are too close to rank with confidence.", "The gap depends on the order: in r²SCAN and on the same k-points, another state, with opposed spins and no net moment, has a gap that is 0.25 eV wider."]}, "run_times": {"this_property": ["Our DFT code, HSE06 single point, 2 runs (18 atoms, 32 k-points, spin-polarised): 1.9 to 2.2 min each on 16 vCPUs (Intel Xeon).", "Our DFT code, PBEsol+U single point, 2 runs (18 atoms, 16 k-points, spin-polarised): 22 to 24 s each on 4 vCPUs (Intel Xeon).", "Our DFT code, PBEsol+U search for the lowest filling of the orbitals (18 atoms, 16 k-points, spin-polarised, light settings): 67 s on 4 vCPUs (Intel Xeon).", "Together these used 74 vCPU-minutes."]}}